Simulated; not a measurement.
{"formula": "C10H14Cd2Cl4CuN4O8", "space_group": "P-1", "property": "electric field gradients and quadrupole couplings", "method": {"name": "r²SCAN+rVV10", "program": "dft", "known_error": "In our tests on 74 crystals, none a known magnet or with a U, 83 quadrupole couplings lay typically 10% from the measured ones, but small ones can be far off, and in four salts with nearly degenerate d orbitals Fe's Mössbauer splittings were mostly 1.6 to 3 times too large."}, "notes": ["The gradients are for atoms at rest. Vzz is the tensor's principal value of largest size. A coupling is the size of eQVzz/h, for the isotope's tabulated quadrupole moment Q (Stone, IAEA, INDC(NDS)-0833, 2021). A site's number counts its element's sites in the structure's order.", "The gradients are those of the magnetic state, whose order, uneven filling of the orbitals or slight distortion can give a site a gradient or an asymmetry that the structure's symmetry forbids. Where it makes a site's atoms differ, the largest is given. An NQR line leaves out the hyperfine field of that order, which would split it.", "Our tests had no ²H, and no ¹⁴N in a molecule. Where water or a CH₃, NH₃ or NH₄ group turns, a measured coupling is an average, and can be far smaller.", "The remaining notes are on the crystal's structure and ground state.", "r²SCAN binds monovalent Cu in oxides too weakly against divalent Cu and the metal, by about 0.1 eV for each Cu atom in our test against measurement. So it makes Cu₂O unstable against CuO and Cu, though the real one is stable.", "Without a U, the gap in r²SCAN+rVV10 of a compound with moments on an open d shell can be several times too narrow.", "r²SCAN+rVV10 can choose the wrong magnetic order, or give one to a crystal that really has none."], "caution": "Some of these results are doubtful; see the notes after them.", "values": {"sites": {"Cu": {"Vzz_1e21_V_per_m2": -15.5, "asymmetry": 0.17, "Vzz_axis": "at 89° to its shortest bond (to N)", "isotope": "63Cu", "quadrupole_coupling_size_MHz": 82.6, "highest_NQR_line_MHz": 41.5}, "Cd": {"Vzz_1e21_V_per_m2": 3.48, "asymmetry": 0.15}, "C1": {"Vzz_1e21_V_per_m2": 2.34, "asymmetry": 0.96}, "C2": {"Vzz_1e21_V_per_m2": 3.62, "asymmetry": 0.72}, "C3": {"Vzz_1e21_V_per_m2": 3.3, "asymmetry": 0.33}, "C4": {"Vzz_1e21_V_per_m2": 3.07, "asymmetry": 0.94}, "C5": {"Vzz_1e21_V_per_m2": 3.53, "asymmetry": 0.76}, "O1": {"Vzz_1e21_V_per_m2": 9.82, "asymmetry": 0.63, "isotope": "17O", "quadrupole_coupling_size_MHz": 6.08, "highest_NQR_line_MHz": 1.71}, "O2": {"Vzz_1e21_V_per_m2": -14.0, "asymmetry": 0.36, "isotope": "17O", "quadrupole_coupling_size_MHz": 8.64, "highest_NQR_line_MHz": 2.53}, "O3": {"Vzz_1e21_V_per_m2": -13.3, "asymmetry": 0.83, "isotope": "17O", "quadrupole_coupling_size_MHz": 8.26, "highest_NQR_line_MHz": 2.25}, "O4": {"Vzz_1e21_V_per_m2": -11.6, "asymmetry": 0.88, "isotope": "17O", "quadrupole_coupling_size_MHz": 7.16, "highest_NQR_line_MHz": 1.93}, "N1": {"Vzz_1e21_V_per_m2": -6.73, "asymmetry": 0.44, "isotope": "14N", "quadrupole_coupling_size_MHz": 3.32, "highest_NQR_line_MHz": 2.85}, "N2": {"Vzz_1e21_V_per_m2": -8.52, "asymmetry": 0.42, "isotope": "14N", "quadrupole_coupling_size_MHz": 4.21, "highest_NQR_line_MHz": 3.6}, "H1": {"Vzz_1e21_V_per_m2": 2.71, "asymmetry": 0.06, "isotope": "2H", "quadrupole_coupling_size_MHz": 0.188, "highest_NQR_line_MHz": 0.143}, "H2": {"Vzz_1e21_V_per_m2": 3.95, "asymmetry": 0.12, "isotope": "2H", "quadrupole_coupling_size_MHz": 0.273, "highest_NQR_line_MHz": 0.213}, "H3": {"Vzz_1e21_V_per_m2": 2.88, "asymmetry": 0.07, "isotope": "2H", "quadrupole_coupling_size_MHz": 0.199, "highest_NQR_line_MHz": 0.152}, "H4": {"Vzz_1e21_V_per_m2": 3.54, "asymmetry": 0.13, "isotope": "2H", "quadrupole_coupling_size_MHz": 0.245, "highest_NQR_line_MHz": 0.191}, "H5": {"Vzz_1e21_V_per_m2": 3.28, "asymmetry": 0.1, "isotope": "2H", "quadrupole_coupling_size_MHz": 0.227, "highest_NQR_line_MHz": 0.176}, "H6": {"Vzz_1e21_V_per_m2": 2.72, "asymmetry": 0.06, "isotope": "2H", "quadrupole_coupling_size_MHz": 0.188, "highest_NQR_line_MHz": 0.143}, "H7": {"Vzz_1e21_V_per_m2": 3.37, "asymmetry": 0.09, "isotope": "2H", "quadrupole_coupling_size_MHz": 0.233, "highest_NQR_line_MHz": 0.18}, "Cl1": {"Vzz_1e21_V_per_m2": -7.43, "asymmetry": 0.37, "isotope": "35Cl", "quadrupole_coupling_size_MHz": 14.7, "highest_NQR_line_MHz": 7.5}, "Cl2": {"Vzz_1e21_V_per_m2": -7.44, "asymmetry": 0.37, "isotope": "35Cl", "quadrupole_coupling_size_MHz": 14.7, "highest_NQR_line_MHz": 7.51}}}, "structure": {"cell": {"a": 6.649, "b": 7.975, "c": 10.29, "alpha": 75.96, "beta": 74.68, "gamma": 86.93}, "sites": [["Cu", "1a", 0, 0, 0], ["Cd", "2i", 0.2884, 0.4933, 0.4123], ["C", "2i", 0.0021, 0.7403, 0.8653], ["C", "2i", 0.0467, 0.3581, 0.2165], ["C", "2i", 0.1613, 0.6894, 0.9468], ["C", "2i", 0.2539, 0.0673, 0.1816], ["C", "2i", 0.3035, 0.1675, 0.262], ["O", "2i", 0.1696, 0.7859, 0.0283], ["O", "2i", 0.2666, 0.5586, 0.9369], ["O", "2i", 0.2918, 0.093, 0.8072], ["O", "2i", 0.4539, 0.6491, 0.1811], ["N", "2i", 0.1023, 0.1153, 0.1182], ["N", "2i", 0.2001, 0.3122, 0.2787], ["H", "2i", 0.0365, 0.5242, 0.7699], ["H", "2i", 0.2316, 0.1464, 0.7308], ["H", "2i", 0.3358, 0.9498, 0.1678], ["H", "2i", 0.3777, 0.1855, 0.8126], ["H", "2i", 0.351, 0.6872, 0.1268], ["H", "2i", 0.4282, 0.1305, 0.3128], ["H", "2i", 0.4514, 0.4294, 0.8656], ["Cl", "2i", 0.017, 0.2969, 0.6191], ["Cl", "2i", 0.4034, 0.6982, 0.5436]], "relaxed_in": "r²SCAN+rVV10", "starting_structure": "a measured one from the Crystallography Open Database"}, "ground_state": {"method": "r²SCAN+rVV10", "program": "dft", "energy_above_hull_meV_per_atom": 169, "magnetic_order": "ferromagnetic", "kind_of_order_is_decided_in_this_method": false}, "notes_on_the_results": {"notes": ["By Löwdin's projections, Cu's d orbitals hold 9.28 electrons, and dxy + dx²−y² − (dxz + dyz)/2 − dz² is −0.60, with z along the axis of Vzz. These counts move charge from anions to cations, so they compare only between sites with like neighbours, and to about 0.03 electron. A positive imbalance makes Vzz more positive, but uneven p orbitals, which aren't counted, often outweigh it.", "Where the asymmetry is near 1, Vzz's sign and axis say little.", "The remaining notes are on the crystal's structure and ground state.", "The magnetic order is undecided, since the lowest states are too close to rank with confidence."]}, "run_times": {"this_property": ["r²SCAN+rVV10 single point with electric field gradients (43 atoms, 96 k-points, spin-polarised): 79 s on 16 vCPUs (AMD EPYC).", "r²SCAN+rVV10 single point (43 atoms, 96 k-points, spin-polarised): 2.5 min on 16 vCPUs (AMD EPYC).", "Together these used 62 vCPU-minutes."]}}